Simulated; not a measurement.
{"formula": "Y3IrO6", "space_group": "R-3", "property": "point defect", "of": {"defect": "N on O's site", "site": ["O", "18f", 0.0305, 0.197, 0.8939]}, "method": {"name": "r²SCAN supercell at one k-point, searched from several starting structures in PBEsol, corrected for its size, and set against HSE06's band edges", "program": "VASP 6.6.1, with our DFT code for the band edges and the permittivity, and pydefect 0.10.1 for the correction", "known_error": "Twenty-four acceptors' levels were 0.26 eV from measured ones on average, and mostly too deep, and localised holes were up to 0.8 eV too deep; formation energies were 0.5 eV off for Schottky and Frenkel pairs, nearly all in halides, and a like calculation of neutral oxygen vacancies was 0.8 eV off."}, "notes": ["Charges from +1 to −1 were calculated, in a supercell of 60 atoms whose images lie 9.7 Å apart. There, at one mean-value k-point, away from Γ, VASP relaxed eleven defect structures with PBEsol, and then, with r²SCAN, the best at each charge that the defect held. A relaxation stops, often at its first step in the second functional, once it is predicted to gain under 4 meV more in the first or 8 meV in the second, and that gain is counted. One that runs out of steps may have up to 50 meV left. The size correction (after Kumagai and Oba) uses a static permittivity of 13.2 to 13.6 by axis. Of two sites it is on the one that is lowest at a charge of −1, by 0.52 eV in PBEsol. Its other charges were started only there, and on another site its levels may differ.", "Only the nearest neighbours are listed, so longer bonds may be left out. In such a compound of Ir, HSE06's gap may be too wide as well as too narrow, and the levels' depths err with it. The edges' error also passes into the formation energies of charged states, and of those with a shallow or localised carrier.", "The remaining notes are on the crystal's structure and ground state.", "In our tests on compounds of Rh, Ir, Pd, Pt or Au with oxygen or a halogen, the gap in r²SCAN was typically 30 to 50% narrower than HSE06's, which may itself be too wide.", "With spin–orbit coupling a gap in r²SCAN is usually too narrow, so it needn't be nearer the real one than the gap without."], "caution": "Some of these results are doubtful; see the notes after them.", "values": {"host_band_gap_eV": 3.85, "stable_charges": [0, -1], "further_charges_may_be_stable": true, "transition_levels": [{"charges": "0/-1", "above_valence_band_eV": 0.94, "below_conduction_band_eV": 2.91, "kind": "hole localised at the defect"}], "formation_energy_with_fermi_level_at_valence_band_top_eV": {"0": 3.57, "-1": 4.51}, "formation_energy_with_fermi_level_in_mid_gap_eV": 2.59, "growth_for_these_energies": {"favours_the_defect": "most", "chemical_potentials_from_elements_at_0_K_eV": {"N": -1.03, "O": -1.5}, "in_equilibrium_with": ["the phases into which the crystal would decompose, in its place", "elemental Ir", "N₂ gas at 1000 K and 1 bar", "solid Y₂O₃ from the Materials Project", "solid Y₂Ir₂O₇ from the Materials Project"]}, "unpaired_electrons": {"0": 1, "-1": 0}, "capture_of_a_carrier": {"charge_before": 0, "captures": "electron", "zero_phonon_line_eV": 2.91, "relaxation_energy_eV": 0.71, "mean_phonon_energy_meV": 72, "huang_rhys_factor": 9.9, "classical_barrier_to_nonradiative_capture_eV": 1.7, "emission_peak_if_radiative_eV": 2.2, "emission_width_at_300_K_eV": 0.57}}, "structure": {"cell": {"a": 9.669, "c": 9.996}, "sites": [["Y", "18f", 0.0464, 0.267, 0.1865], ["Ir", "3a", 0, 0, 0], ["Ir", "3b", 0, 0, 0.5], ["O", "18f", 0.0305, 0.197, 0.8939], ["O", "18f", 0.0366, 0.2094, 0.4017]], "relaxed_in": "r²SCAN", "starting_structure": "a calculated one from the Alexandria database"}, "ground_state": {"method": "r²SCAN", "program": "our DFT code", "energy_above_hull_meV_per_atom": 78, "magnetic_order": "none"}, "notes_on_the_results": {"notes": ["Aligned by the mean electrostatic potential, HSE06's valence-band top lies 0.87 eV below r²SCAN's, and its conduction-band bottom 0.56 eV above r²SCAN's, whose gap is 2.42 eV with the supercell's settings. These values leave out spin–orbit coupling, which narrows the ground state's gap by 0.21 eV. Unless it is said below, a deep level stays put while those edges move, so its depth changes by that edge's shift.", "At the level (0/−1) the hole is localised on a single Ir (one with 6 O neighbours). Its energy is taken from the orbital that it empties, in the distorted cell with that orbital filled, since r²SCAN would spread it out, and moves with the valence-band top from r²SCAN to HSE06. It isn't known whether the defect can turn positive, since no starting structure put a second hole into the first one's distortion.", "At a charge of −1, it has 1 Ir at 2.06 Å and 4 Y at 2.21 to 2.68 Å, where O had 1 Ir at 2.07 Å and 4 Y at 2.26 to 2.99 Å. At a charge of 0 the defect has the localised hole. 73% of its orbital is on one Ir. The Ir's 6 bonds to O, of 2.09 to 2.13 Å, shorten by between 0.03 and 0.08 Å.", "These energies put the crystal 78 meV per atom above its competing phases of other formulas, so it is taken as level with them, which narrows the chemical potentials' range or fixes them.", "At a charge of 0 the defect can capture an electron from the conduction-band bottom, which frees 2.91 eV. The atoms then move, by 1.4 amu^½ Å in mass-weighted distance, and give 0.71 eV to phonons, so the emission peaks at 2.20 eV. Of that relaxation, 0.25 eV is the correction for the cell's size, mostly for the ions' polarisation beyond it. The motion and its forces are only those within the cell. By the forces that set off that motion, the phonons' mean energy is 72 meV, and so the Huang–Rhys factor is 9.9. That makes the band 0.53 eV wide at half its height in the cold, and 0.57 eV at 300 K. The two states' parabolas cross 1.7 eV up, which is the classical barrier to capture without light. Any error in HSE06's gap passes into these energies. Stiff modes rule the phonons' mean energy, so the Huang–Rhys factor is a lower bound. The electron is taken from its band's edge, though by this method it first traps itself in this crystal, by 1.14 eV, which would lower the zero-phonon line by as much. In our tests in GaN, this method's emission peaks were 0.15 to 0.9 eV too low.", "By this method a hole also traps itself in the perfect crystal, by 0.64 eV, so no more than the rest of its depth binds it to the defect.", "With the Fermi level at the valence-band top, the formation energy is 5.38 eV at a charge of +1. By these runs that charge is never stable, and in a larger cell the defect may not keep it.", "N₂ and O₂ are taken as no richer than at 1000 K and 1 bar, and all else is at 0 K. No growth is in equilibrium with so unstable a crystal. Its own atoms' chemical potentials are on average 0.08 eV higher than those that are used, and one element's may be many times that, which would shift the formation energies, but not the levels."]}, "run_times": {"this_property": ["Our DFT code, r²SCAN single point (20 atoms, 54 k-points): 11 s on 4 vCPUs (Intel Xeon 6975P-C).", "Our DFT code, HSE06 single point with band energies (20 atoms, 54 k-points, bands at 1 k-point): 72 s on 16 vCPUs (AMD EPYC).", "Our DFT code, r²SCAN single point with band energies (20 atoms, 81 k-points, bands at 4 k-points): 7 s on 4 vCPUs (AMD EPYC).", "Our DFT code, r²SCAN DFPT Γ-point phonons, permittivity and Born charges with their ground state (20 atoms, 54 k-points, further k-points of its own for the field's response): 2.7 min on 4 vCPUs (Intel Xeon 6975P-C).", "pydefect, finite-size charge corrections, 14 runs: 2 to 3 s each on 4 vCPUs (AMD EPYC), summing to 34 s.", "Its runs, timed or not, include those on the perfect crystal, and any on an element, but not those behind its hull of competing phases."]}}